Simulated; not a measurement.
{"formula": "MoPd6Sn", "space_group": "P4/mmm", "property": "plasma frequency and Fermi velocity", "method": {"name": "r²SCAN", "program": "The DFT code and BoltzTraP2 26.3.1", "known_error": "In our tests on 28 metals, its plasma frequencies missed the measured ones by 13% in the median and were mostly too high, most of all in the magnets Fe and FeSn, at 1.7 and 2.6 times the measured."}, "notes": ["BoltzTraP2 interpolated the bands from 1014 irreducible k-points. The sums over the Fermi surface are at 300 K, without spin–orbit coupling. The plasma frequency is Drude's, unscreened. All electrons are taken to have one mean free path λ, which isn't calculated. Correlations that make electrons heavier are left out.", "These are the figures of the magnetic order that is given, and can change much with that order.", "The remaining notes are on the crystal's structure and ground state.", "r²SCAN can give a metal moments that are too large, or that the real one lacks, and can choose the wrong order."], "values": {"plasma_frequency_eV": 3.52, "rms_fermi_velocity_1e5_m_per_s": 3.71, "resistivity_times_mean_free_path_1e-16_ohm_m2": 16.2, "lowest_plasma_frequency_eV": 3.38, "highest_plasma_frequency_eV": 3.6, "resistivity_times_mean_free_path_along_best_axis_1e-16_ohm_m2": 15.3, "resistivity_times_mean_free_path_along_worst_axis_1e-16_ohm_m2": 18.6, "spin_polarisation_of_current_percent": 41}, "structure": {"cell": {"a": 3.952, "c": 7.948}, "sites": [["Mo", "1a", 0, 0, 0], ["Pd", "1c", 0.5, 0.5, 0], ["Pd", "1d", 0.5, 0.5, 0.5], ["Pd", "4i", 0, 0.5, 0.2406], ["Sn", "1b", 0, 0, 0.5]], "relaxed_in": "r²SCAN", "starting_structure": "a calculated one from the Alexandria database"}, "ground_state": {"method": "r²SCAN", "program": "dft", "energy_above_hull_meV_per_atom": 66, "magnetic_order": "ferromagnetic"}, "notes_on_the_results": {"notes": ["The plasma frequency is 3.60 eV in the ab plane and 3.38 along c, with a root mean square of 3.52.", "The resistivity times λ is 15.3 × 10⁻¹⁶ Ω m² in the ab plane and 18.6 along c, with a harmonic mean of 16.2.", "The mean plasma frequency is 2.96 eV for the majority spin and 1.91 eV for the minority spin, which add in squares. In these sums the two spins have 0.41 and 0.13 states per eV and atom, with root-mean-square velocities of 3.58 and 4.08 × 10⁵ m/s. With one relaxation time, the current's spin polarisation is 41%, in favour of the majority spin."]}, "run_times": {"this_property": ["r²SCAN single point with band energies, 8 runs (8 atoms, 784 k-points, spin-polarised): from 12 s (bands at 72 k-points) to 30 s (bands at 320 k-points) on 16 vCPUs, summing to 2.4 min.", "BoltzTraP2, band interpolation and Boltzmann transport, 4 runs (8 atoms, 13 bands): from 5 s (72 irreducible k-points) to 12 s (1,014 irreducible k-points) on 4 vCPUs (AMD EPYC), summing to 34 s.", "Together these used 41 vCPU-minutes."]}}